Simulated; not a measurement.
{"formula": "PaP2S6", "space_group": "P4_2/m", "property": "refractive index and optical absorption", "method": {"name": "r²SCAN+rVV10 by independent particles, moved to HSE06's gap, without excitons, local fields, phonons or spin–orbit coupling", "program": "dft", "known_error": "We have no test on magnets, and in our tests on 54 other crystals with direct gaps over 1.2 eV, it missed the refractive index measured below the gap by 3% on average."}, "notes": ["Spin–orbit coupling, which is left out, splits a partly filled f shell, and may change the gap and this spectrum markedly.", "The onsets share the error of HSE06's gap. We have no test on such magnets, and in our tests on four magnetic dioxides of actinides HSE06 missed the measured gap by 0.3 eV on average.", "The remaining notes are on the crystal's structure and ground state.", "Few compounds of Pa have been made, so a missing competing phase is likelier than usual.", "A partly filled 5f shell has several states in r²SCAN, and a calculation can end in one that is up to 0.1 eV per atom above the lowest, with another gap and another ranking of the magnetic orders.", "r²SCAN puts the filled 5f levels of protactinium too high and the empty ones too low, so the real gap may be much wider than r²SCAN's.", "With spin–orbit coupling a gap in r²SCAN+rVV10 is usually too narrow, so it needn't be nearer the real one than the gap without.", "r²SCAN+rVV10 can choose the wrong magnetic order, or give one to a crystal that really has none."], "caution": "The crystal's structure or ground state is in some doubt; see the notes after the results.", "values": {"refractive_index_at_long_wavelengths": 2.24, "electronic_permittivity": 5.0, "refractive_index_at_589_nm": 2.36, "refractive_index_at_589_nm_by_polarisation": {"across c": 2.31, "along c": 2.46}, "birefringence_at_long_wavelengths": 0.159, "birefringence_at_589_nm": 0.148, "abbe_number": null, "onset_of_direct_absorption_at_1_per_μm_eV": 2.34, "onset_above_band_gap_eV": 0.0, "onset_of_direct_absorption_at_10_per_μm_eV": 4.38, "direct_absorption_at_589_nm_per_μm": 0, "efficiency_of_an_ideal_solar_cell_0.5_μm_thick_by_direct_absorption_percent": 12.2}, "structure": {"cell": {"a": 6.866, "c": 9.795}, "sites": [["Pa", "2e", 0, 0, 0.25], ["P", "4j", 0.0623, 0.3489, 0], ["S", "4j", 0.1788, 0.8267, 0], ["S", "8k", 0.2193, 0.3225, 0.1723]], "relaxed_in": "r²SCAN+rVV10", "starting_structure": "a guess, made by putting other elements into another crystal's structure, and relaxing or resizing it with learned potentials"}, "ground_state": {"method": "r²SCAN+rVV10", "program": "dft", "energy_above_hull_meV_per_atom": 0, "magnetic_order": "ferromagnetic", "kind_of_order_is_decided_in_this_method": false}, "notes_on_the_results": {"notes": ["Every transition is moved up by 1.74 eV, which makes the least direct gap 2.34 eV, as in HSE06. That is also its band gap.", "The transition across r²SCAN+rVV10's least direct gap, at Γ, is weak: its Kane energy 2|p|²/m is 0.10 eV, as a mean over polarisations (0.14 across c and 0.00 along c). That is summed over the 2 transitions within about 0.03 eV of the lowest. The first transition at that point whose mean Kane energy is 1 eV or more lies 2.95 eV higher.", "Some polarisation reaches 1 per μm at 2.34 eV, and at 2.48 eV all of them do, a spread of 0.14 eV. By axis, it is first reached at 2.34 eV across c and 2.48 eV along c.", "Up to 9 eV, the mean ε₂, smoothed by 0.1 eV, has peaks of 0.79 at 2.4 eV and 6.6 at 7.6 eV.", "The mean index doesn't rise from 656 nm to 486, where it is 2.32 and 2.28, so it has no Abbe number.", "Sunlight (AM1.5G) offers 8.4 mA/cm² above the band gap of 2.34 eV, of which a film 500 nm thick on a mirror, with no reflection at its front, absorbs 6.5. With only the radiative loss of a perfect absorber with that gap, a film's efficiency would be 12.2%. That is as uncertain as the absorption near the edge.", "The shift exceeds the gap that it corrects, so the strength of the absorption near the edge is uncertain. Where that absorption is strong, the index is uncertain too, even at long wavelengths. In a magnet one shift for all transitions is crude, and those within an ion's own shell, which colour many such crystals, are missing. Local fields, which are strong in a molecule or a molecular ion, would lower the index most along its bonds, and can halve the birefringence. With Pa, spin–orbit coupling could lower the edge by anything from almost nothing to about 1.2 eV, and no value from this spectrum is corrected for that. If p, d or f levels of Pa form a band edge, spin–orbit coupling mixes them, which can brighten a weak or forbidden transition, though not one that parity forbids, and can shrink the spread between polarisations. r²SCAN+rVV10 misplaces the f levels of Pa, so the transitions from or to them are unreliable.", "The remaining notes are on the crystal's structure and ground state.", "The ground state's moments on protactinium are the spins alone, without the orbital moments that spin–orbit coupling brings. The real moments on protactinium, and their order, may be quite different, or they may vanish.", "The magnetic order is undecided, since the lowest states are too close to rank with confidence.", "The gap depends on the order: in r²SCAN+rVV10 and on the same k-points, another state, with opposed spins and no net moment, has a gap that is 0.06 eV wider."]}, "run_times": {"this_property": ["HSE06 single point with band energies (18 atoms, 3×3×3 k-mesh, bands at 6 k-points, spin-polarised): 7.8 min on 16 vCPUs (Intel Xeon).", "HSE06 single point with band energies (18 atoms, 3×3×3 k-mesh, bands at 6 k-points, spin-polarised): 22 min on 32 vCPUs (Intel Xeon).", "PBEsol+U single point, 8 runs (18 atoms, 8 k-points, spin-polarised): 30 s to 3.4 min each on 4 vCPUs (Intel Xeon), summing to 20 min.", "PBEsol+U search for the lowest filling of the orbitals (18 atoms, 8 k-points, spin-polarised, light settings): 6.2 min on 4 vCPUs (Intel Xeon).", "r²SCAN+rVV10 single point with independent-particle optics, 2 runs (18 atoms, 100 k-points, spin-polarised): 25 s (1 k-point for the optics, 52 empty bands) and 21 min (108 empty bands, k·p interpolation between the k-points) on 16 vCPUs.", "Together these used 21 vCPU-hours."]}}